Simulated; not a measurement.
{"formula": "CaSn2", "space_group": "Cmmm", "property": "Mössbauer parameters", "of": {"nucleus": "119Sn"}, "method": {"name": "r²SCAN", "program": "dft", "known_error": "In our tests its isomer shifts missed 27 measured ones by 0.12 mm/s on average, and its splittings were typically a quarter off, and too large for tin(II)."}, "notes": ["The parameters are for atoms at rest. Velocities are for the γ ray of 23.87 keV. The splitting has the sign of eQVzz, for the excited level's tabulated quadrupole moment Q of −132 mb (Stone, IAEA, INDC(NDS)-0833, 2021). A site's number counts its element's sites in the structure's order.", "The isomer shift is against CaSnO₃ or SnO₂, from the density at the nucleus by a straight line that is fitted to the measured shifts of 27 sites. How well it ranks similar crystals hasn't been tested.", "Spin–orbit coupling is left out, which can move the gradients at and beside Sn. In our tests it moved some heavy elements' by next to nothing, and Bi's in Bi₂Se₃ by over half."], "structure": {"cell": {"a": 4.746, "b": 14.443, "c": 4.737}, "sites": [["Ca", "4i", 0, 0.3471, 0], ["Sn", "2a", 0, 0, 0], ["Sn", "2c", 0.5, 0, 0.5], ["Sn", "4j", 0, 0.1734, 0.5]], "relaxed_in": "r²SCAN", "starting_structure": "a calculated one from the Alexandria database"}, "values": {"sites": {"Sn1": {"isomer_shift_mm_per_s": 2.69, "quadrupole_splitting_mm_per_s": 1.43, "Vzz_1e21_V_per_m2": -15.9, "asymmetry": 0.75, "Vzz_axis": "along a"}, "Sn2": {"isomer_shift_mm_per_s": 2.52, "quadrupole_splitting_mm_per_s": -1.45, "Vzz_1e21_V_per_m2": 17.5, "asymmetry": 0.07, "Vzz_axis": "along a"}, "Sn3": {"isomer_shift_mm_per_s": 2.35, "quadrupole_splitting_mm_per_s": 1.5, "Vzz_1e21_V_per_m2": -17.0, "asymmetry": 0.6, "Vzz_axis": "along c"}}, "mean_isomer_shift_mm_per_s": 2.48}, "ground_state": {"method": "r²SCAN", "program": "dft", "energy_above_hull_meV_per_atom": 100, "magnetic_order": "none"}, "notes_on_the_results": {"notes": ["By Löwdin's projections, Sn1's valence shell holds 1.59 s and 2.47 p electrons, of which the p orbital along the axis of Vzz holds 0.94 electrons, and the two across it 0.76 each on average; Sn2's valence shell holds 1.56 s and 2.62 p electrons, of which the p orbital along the axis of Vzz holds 0.72 electrons, and the two across it 0.95 each on average; Sn3's valence shell holds 1.53 s and 2.77 p electrons, of which the p orbital along the axis of Vzz holds 1.10 electrons, and the two across it 0.84 each on average. These counts move charge from anions to cations, so they compare only between sites with like neighbours, and to about 0.03 electron. In our tests such counts followed large changes of a gradient, but not always those of about 10%. In a few test crystals an s electron was worth about +3.6 mm/s of shift, and a p electron −0.4.", "The remaining notes are on the crystal's structure and ground state.", "The crystal lies 100 meV per atom above another structure of this formula, one built by analogy with a form of CaGe₂, in space group R-3m."]}, "run_times": {"this_property": ["r²SCAN single point with electric field gradients, 2 runs (6 atoms): 11 s (1,200 k-points) and 15 s (2,304 k-points) on 16 vCPUs (Intel Xeon).", "r²SCAN single point (6 atoms, 576 k-points): 26 s on 4 vCPUs (Intel Xeon).", "Together these used 8.7 vCPU-minutes."]}}